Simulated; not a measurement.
{"formula": "Ca6Ag16N", "space_group": "Im-3m", "property": "surface energy and work function", "of": {"face": "(1 1 0)", "terminations": ["half a plane of Ca, with Ag at 0.36 Å beneath it as cut", "half a plane of Ca, with Ca2Ag4N at 1.77 Å beneath it as cut"]}, "method": {"name": "r²SCAN on a slab", "program": "dft", "known_error": "In our r²SCAN tests, work functions were 0.2 eV too low on average and up to 0.7 (37 faces of 16 crystals), and five elements' mean surface energies within 21% of measurement; compounds' are untested."}, "notes": ["The surface stress is rough: in our test on one face of a metal, it went from 0.8 to 1.9 N/m with the mesh and the thickness.", "The cut leaves half of one plane on each side, and a face that ends in a whole plane can have very different values.", "The cut breaks 29.6 Ca–Ag (3.20 to 3.51 Å), 14.8 Ag–Ag (2.79 to 3.00 Å) and 1.5 Ca–N (2.50 Å) bonds per nm², for the two new faces together.", "The slab's two sides differ, so its energy and stress are their means, and any pair of numbers is in the order of the terminations.", "The slab is bare and stoichiometric. A learned potential (PET-OMat) chose its cut and starting positions, from which r²SCAN relaxed it, with its middle held. A reconstruction may have been missed, and no other thickness was tried."], "structure": {"cell": {"a": 9.782}, "sites": [["Ca", "12e", 0.2553, 0, 0], ["Ag", "8c", 0.25, 0.25, 0.25], ["Ag", "24h", 0, 0.3467, 0.3467], ["N", "2a", 0, 0, 0]], "relaxed_in": "r²SCAN", "starting_structure": "a measured one from the Crystallography Open Database", "slab": {"atoms": 46, "thickness_A": 13.8, "surface_cell": {"a": 8.47, "b": 8.47, "gamma": 109.5}}}, "values": {"mean_surface_energy_J_per_m2": 0.9, "work_function_eV": [3.32, 2.71], "mean_tensile_surface_stress_averaged_over_directions_N_per_m": 0.7, "outer_atoms_move_out_from_slab_middle_A": [{"Ca": -0.3}, {"Ca": -0.34}]}, "ground_state": {"method": "r²SCAN", "program": "dft", "energy_above_hull_meV_per_atom": 0, "magnetic_order": "none"}, "notes_on_the_results": {"notes": ["Another cut of this face gives 0.85 J/m², as the mean of its two sides.", "Another cut of this face gives 0.89 J/m²."]}, "run_times": {"this_property": ["The learned potential PET-OMat, first guess at the structure, which DFT may not use (23 atoms): 10 s on 4 vCPUs (AMD EPYC).", "The learned potential PET-OMat, screening and relaxations of candidate slabs, 4 runs: from 37 s (at most 112 atoms, 1 face) to 2.3 min (at most 112 atoms, 6 faces) on 16 vCPUs, summing to 4.6 min.", "r²SCAN relaxation in a fixed cell, 9 runs (cell with vacuum, 4 steps): from 54 s (46 atoms, 25 k-points) to 4.1 min (69 atoms, 15 k-points) on 16 vCPUs (AMD EPYC), summing to 18 min.", "r²SCAN single point, 12 runs: from 60 s (23 atoms, 504 k-points) to 4.2 min (69 atoms, 28 k-points, cell with vacuum) on 16 vCPUs (AMD EPYC), summing to 29 min.", "Together these used 14 vCPU-hours.", "These runs were for 9 cuts of its faces together."]}}